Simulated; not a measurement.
{"formula": "CaLa4As5", "space_group": "Immm", "property": "Bader charges", "method": {"name": "r²SCAN+rVV10, with Bader's analysis of the density", "program": "our DFT code", "known_error": "In our tests on over 100 crystals, our DFT code's and VASP's mean charges of an element differed by 0.01 e in the median, and by about 0.3 e at most, in perchlorates, where our DFT code's match a calculation with all the electrons."}, "notes": ["Sites are numbered by element in the order of the structure's list, and are given only where an element's atoms differ by 0.05 e or more.", "A Bader charge is not an oxidation state: in a salt it's usually smaller, and in an alloy it also counts how the atoms share the space.", "Our own script averages the atoms' charges, and gives any maximum of the density on a bond between two like atoms of a non-metal or metalloid to those atoms.", "Electrons between the atoms, as in an electride, count as an atom's unless the density has a maximum there."], "values": {"mean_charges_e": {"Ca": 1.45, "La": 1.66, "As": -1.62}, "charges_of_unlike_sites_e": {"As1": -1.65, "As2": -1.63, "As3": -1.6}, "mean_basin_volumes_Å3": {"Ca": 14.8, "La": 22.9, "As": 36.7}}, "structure": {"cell": {"a": 4.357, "b": 6.136, "c": 21.702}, "sites": [["Ca", "2a", 0, 0, 0], ["La", "4i", 0, 0, 0.1983], ["La", "4i", 0, 0, 0.4022], ["As", "2d", 0.5, 0, 0.5], ["As", "4j", 0.5, 0, 0.1009], ["As", "4j", 0.5, 0, 0.3006]], "relaxed_in": "r²SCAN+rVV10", "starting_structure": "a calculated one from the Alexandria database"}, "ground_state": {"method": "r²SCAN+rVV10", "program": "our DFT code", "energy_above_hull_meV_per_atom": 66, "magnetic_order": "none"}, "run_times": {"this_property": ["Our DFT code, r²SCAN+rVV10 single point with Bader charges (10 atoms, 336 k-points): 25 s on 16 vCPUs (AMD EPYC)."]}}